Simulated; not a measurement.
{"formula": "RbTlCaCl4", "space_group": "I4mm", "property": "band gap", "method": {"name": "HSE06, without phonons or spin–orbit coupling, but for the values that name the coupling", "program": "dft", "known_error": "In our tests on ten halides of Tl or Pb, HSE06 without spin–orbit coupling missed the measured gap by 0.3 eV on average, either way."}, "notes": ["HSE06's band edges were sought on its k-mesh, at points where the ground state's bands lie at or near their edges, and where its own levels pointed to a narrower gap. So a place that symmetry doesn't fix is usually taken from those bands, and is only rough.", "The change that spin–orbit coupling makes to the gap is from HSE06 made self-consistent with it.", "In our tests on five halides of Tl or Pb, HSE06's gap with the coupling was 0.4 to 1.0 eV narrower than the measured one.", "Coordinates of k are in the reciprocal axes of the conventional cell."], "values": {"band_gap_eV": 5.48, "gap_type": "direct", "valence_top_at": "near k = (0.5, 0, 0)", "conduction_bottom_at": "near k = (0.5, 0, 0)", "least_direct_gap_eV": 5.48, "band_gap_with_spin_orbit_eV": 5.07, "least_direct_gap_with_spin_orbit_eV": 5.07}, "structure": {"cell": {"a": 5.267, "c": 16.111}, "sites": [["Rb", "2a", 0, 0, 0], ["Tl", "2a", 0, 0, 0.2837], ["Ca", "2a", 0, 0, 0.6399], ["Cl", "2a", 0, 0, 0.47], ["Cl", "2a", 0, 0, 0.8057], ["Cl", "4b", 0, 0.5, 0.1379]], "relaxed_in": "r²SCAN+rVV10", "starting_structure": "a calculated one from the Alexandria database"}, "ground_state": {"method": "r²SCAN+rVV10", "program": "dft", "energy_above_hull_meV_per_atom": 53, "band_gap_eV": 4.8, "band_gap_with_spin_orbit_eV": 4.37, "magnetic_order": "none"}, "notes_on_the_results": {"notes": ["The conduction bands are as low at the zone-boundary point k = (0.5, 0, 0.5), to within 0.01 eV."]}, "run_times": {"this_property": ["HSE06 single point with band energies, 2 runs (7 atoms): 10 s (32 k-points, bands at 3 k-points) and 12 s (25 k-points, bands at 5 k-points) on 16 vCPUs (Intel Xeon).", "HSE06+SOC single point with band energies (7 atoms, 25 k-points, bands at 5 k-points): 1.7 min on 16 vCPUs (Intel Xeon).", "Together these used 33 vCPU-minutes."]}}